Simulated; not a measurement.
{"formula": "C12H10AgN5O3", "space_group": "P-1", "property": "Bader charges", "method": {"name": "r²SCAN+rVV10, with Bader's analysis of the density", "program": "our DFT code", "known_error": "In our tests on over 100 crystals, our DFT code's and VASP's mean charges of an element differed by 0.01 e in the median, and by about 0.3 e at most, in perchlorates, where our DFT code's match a calculation with all the electrons."}, "notes": ["Sites are numbered by element in the order of the structure's list, and are given only where an element's atoms differ by 0.05 e or more.", "A Bader charge is not an oxidation state: in a salt it's usually smaller, and in an alloy it also counts how the atoms share the space.", "Our own script averages the atoms' charges, and gives any maximum of the density on a bond between two like atoms of a non-metal or metalloid to those atoms.", "The remaining notes are on the crystal's structure and ground state.", "r²SCAN+rVV10 puts Cu's and Ag's filled d levels too high, so such a compound's gap is typically 0.6 to 1.1 eV too narrow, and can close."], "caution": "The crystal's structure or ground state is in some doubt; see the notes after the results.", "values": {"mean_charges_e": {"Ag": 0.67, "C": 0.17, "O": -0.58, "N": -0.4, "H": 0.1}, "charges_of_unlike_sites_e": {"C1": 0.43, "C2": -0.01, "C3": 0.33, "C4": 0.39, "C5": -0.02, "C6": 0.01, "C7": -0.02, "C8": 0.53, "C9": 0.52, "C10": -0.02, "C11": -0.03, "C12": -0.02, "N1": -0.67, "N2": -0.07, "N3": -0.85, "N4": 0.86, "N5": -1.3, "H1": 0.13, "H2": 0.1, "H3": 0.1, "H4": 0.08, "H5": 0.11, "H6": 0.07, "H7": 0.11, "H8": 0.09, "H9": 0.12, "H10": 0.1}, "mean_basin_volumes_Å3": {"Ag": 21.4, "C": 10.1, "O": 16.0, "N": 10.4, "H": 5.6}}, "structure": {"cell": {"a": 8.63, "b": 8.875, "c": 9.258, "alpha": 108.01, "beta": 101.3, "gamma": 108.62}, "sites": [["Ag", "2i", 0.105, 0.2717, 0.5102], ["C", "2i", 0.0983, 0.6785, 0.2409], ["C", "2i", 0.1287, 0.8364, 0.2261], ["C", "2i", 0.1464, 0.2752, 0.1632], ["C", "2i", 0.1694, 0.5669, 0.1661], ["C", "2i", 0.2317, 0.8746, 0.1346], ["C", "2i", 0.2755, 0.6059, 0.0751], ["C", "2i", 0.3052, 0.763, 0.0625], ["C", "2i", 0.3132, 0.293, 0.2694], ["C", "2i", 0.4453, 0.2524, 0.488], ["C", "2i", 0.4577, 0.3162, 0.2195], ["C", "2i", 0.4023, 0.7007, 0.6945], ["C", "2i", 0.4121, 0.7395, 0.5617], ["O", "2i", 0.1612, 0.0145, 0.6072], ["O", "2i", 0.2158, 1.0166, 0.8481], ["O", "2i", 0.3056, 0.2586, 0.8154], ["N", "2i", 0.0072, 0.6034, 0.324], ["N", "2i", 0.0171, 0.455, 0.3041], ["N", "2i", 0.1133, 0.4307, 0.2089], ["N", "2i", 0.2287, 0.0967, 0.7583], ["N", "2i", 0.3098, 0.2683, 0.4051], ["H", "2i", 0.0368, 0.1728, 0.1662], ["H", "2i", 0.0776, 0.9248, 0.287], ["H", "2i", 0.1487, 0.2415, 0.0401], ["H", "2i", 0.2587, 0.9931, 0.1156], ["H", "2i", 0.3305, 0.5193, 1.0187], ["H", "2i", 0.3897, 0.8051, 0.9975], ["H", "2i", 0.2893, 0.6901, 0.732], ["H", "2i", 0.3109, 0.7652, 0.4984], ["H", "2i", 0.4349, 0.2297, 0.595], ["H", "2i", 0.4536, 0.3367, 0.1096]], "relaxed_in": "r²SCAN+rVV10", "starting_structure": "a measured one from the Crystallography Open Database"}, "ground_state": {"method": "r²SCAN+rVV10", "program": "our DFT code", "energy_above_hull_meV_per_atom": 388, "magnetic_order": "none"}, "notes_on_the_results": {"notes": ["The remaining notes are on the crystal's structure and ground state.", "The crystal's relaxation moved far from the starting structure.", "Its volume ends 10% smaller than in the measured structure from which it began. The calculation leaves out thermal and zero-point expansion."]}, "run_times": {"this_property": ["Our DFT code, r²SCAN+rVV10 single point with Bader charges (62 atoms, 80 k-points): 74 s on 16 vCPUs (Intel Xeon)."]}}